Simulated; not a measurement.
{"title": "On fluorinated wurtzite ZnO(10-10), with 11.9 F per nm², one Zn atom takes 1 CH₃ in exchange for the surface's halide", "sort": "ligand exchange", "process": "A model of a step in thermal atomic layer etching. Materials and reagents are varied systematically, so this pair needn't be a known or workable etch.", "surface": "fluorinated wurtzite ZnO(10-10), with 11.9 F per nm². The reacting atom is one of the top Zn atoms, chosen for its bonds to F. It starts with 4 F and 1 O as neighbours, of which no F is terminal.", "notation": "Each energy is that of its equation's right side less the left, so it's negative where energy is released. What isn't in square brackets is a gas.", "series": [{"series": "On fluorides and fluorinated surfaces, a metal atom takes 1 CH₃ in exchange for the surface's halide", "what_changes": "the surface", "here": "fluorinated wurtzite ZnO(10-10), with 11.9 F per nm²"}, {"series": "On fluorinated wurtzite ZnO(10-10), with 11.9 F per nm², one Zn atom takes 1 of an anionic ligand in exchange for the surface's halide", "what_changes": "the ligand", "here": "CH₃"}, {"series": "On fluorinated wurtzite ZnO(10-10), with 11.9 F per nm², one Zn atom takes one CH₃ after another", "what_changes": "their number", "here": 1}], "method": {"slab": "The slab was cut from the bulk crystal, with 4 bilayers, of which the lowest 2 are held. Some of the top layer's O were each exchanged for two F, at places that were sought with the learned potential PET-MAD and ranked in r²SCAN+rVV10. That layer is an oxyfluoride, with about a quarter of the F below the surface. Its back has the same ending, which is held too. For this record DFT relaxed all but the 72 held atoms of the slab's 144 (Zn₆₄O₄₈F₃₂), in a periodic cell of 12.23 by 12.23 Å at 116° (1.34 nm²) that is 32.5 Å high.", "dft": "Plane-wave PAW DFT in our DFT code, with a cutoff of 570 eV (around which the plane waves fade out), the Γ point alone, Gaussian smearing of 0.02 eV and a dipole correction. Each gas is one molecule in a box, at the same cutoff. Structures were converged on r²SCAN+rVV10's own forces, to 0.03 eV/Å unless a doubt says otherwise, by our optimiser, in which a learned potential only chooses the next point. Each energy is then a single point with a search for lower electronic states, magnetic ones included. The values in HSE06-D3(BJ), rev-vdW-DF2, RPBE and ωB97M-V are such single points on r²SCAN+rVV10's structures, and not those methods' own minima or saddles. RPBE has no dispersion term, so can put a state that dispersion binds, as it does a large adsorbed molecule, far too high.", "search": "Each changed surface was searched with the potential PET-MAD-S 1.6, learned from r²SCAN without spin, with D3(BJ) added, in 192 to 624 relaxations from random starts, short hot dynamics, ligands placed anew and hops of anions. Only forms in which every ligand is whole and bonded to the reacting atom, and no other metal atom has moved by over 1.6 Å, were counted. Those counts include a deeper search, from new starts and with more moves of anions, for the surface without its Zn atom and 2 F. For the surface with 1 CH₃ on its Zn atom and 1 F fewer, DFT also relaxed a form that was found from another start. The vacancy was also searched without the limit on moves, which gained 0.1 eV at most. Molecules' shapes and spins were searched with the learned potential OrbMol-v2. DFT relaxed the lowest one or few of each, and its own lowest is given. A lower form may exist."}, "known_errors": ["This sort missed our check against the temperatures at which chlorosilanes and TiCl₄ begin to etch fluoride powders, which tests only an order. Over 17 cases, the energy of an atom's whole removal from one flat face in r²SCAN+rVV10 put 28 of 38 like pairs (74%) in the measured order, where the mark was 75% and chance gives 50%. Those cases rest on seven slabs, and no other ligand or sort of surface was tested.", "A search with twice the effort and another seed led DFT to a form of one of the changed surfaces over 0.1 eV lower in 11 of 46 repeated cases (by up to 1.33 eV). Those repeats were made without any deeper search. On halides, slabs with 1.5 to 2.1 times the atoms changed 12 cases' energies by 0.076 eV on average (2.1% of their mean size), and by at most 0.22. VASP, on the same structures and where it found the same total moments, changed 26 cases' energies by 0.035 eV on average (1.3% of their mean size), and by at most 0.18. A finer k-mesh changed 24 cases' energies by 0.007 eV on average (0.2% of their mean size), and by at most 0.08.", "With two or more ligands on the atom, one search alone can miss a far lower form. ", "Molecules and crystals passed our check of the changes between like cases, against measured or tabulated enthalpies, which include the vibrations that these energies lack. r²SCAN+rVV10's mean errors, with their shares of the enthalpies' mean size, were 0.17 eV (5%) for 19 sublimations of halides, 0.10 eV (9%) for 13 gaseous dimers and adducts, 0.31 eV (33%) for 9 gas reactions that each exchange two to four F for Cl (half of it from InF₃ alone) and 0.33 eV (35%) for 4 reactions that form gaseous acetylacetonates. In the first two groups its values mostly lie above the enthalpies. On r²SCAN+rVV10's structures the four shares were 4, 8, 50 and 52% in HSE06-D3(BJ); 11, 10, 39 and 46% in rev-vdW-DF2; 43, 42, 41 and 53% in RPBE; 4, 5, 35 and 24% in ωB97M-V.", "Energies are electronic ones, extrapolated to no smearing, with no zero-point, thermal or entropy terms and no spin–orbit coupling. They hold for this slab and coverage, and the slab's size wasn't varied for this case.", "These are differences between minima. No barrier was calculated, nor any decomposition of the ligands, and each gas is the one written molecule, though some would condense or form larger ones."], "values": [{"quantity": "energy to take up the last ligand from its acid", "definition": "[the starting surface] + CH₄ → [the surface with 1 CH₃ on its Zn atom and 1 F fewer] + HF", "eV": {"r²SCAN+rVV10": 1.29, "HSE06-D3(BJ)": 1.24, "rev-vdW-DF2": 1.14, "RPBE": 1.12}, "agreement": "The 3 methods with dispersion agree on the sign, and span 0.15 eV, or 12% of r²SCAN+rVV10's value. RPBE, without dispersion, has the same sign as r²SCAN+rVV10."}, {"quantity": "energy for the atom to leave with its ligands", "definition": "[the surface with 1 CH₃ on its Zn atom and 1 F fewer] → [the surface without its Zn atom and 2 F] + ZnF(CH₃)", "eV": {"r²SCAN+rVV10": 2.1, "HSE06-D3(BJ)": 1.9, "rev-vdW-DF2": 1.63, "RPBE": 0.86}, "agreement": "The 3 methods with dispersion agree on the sign, and span 0.47 eV, or 22% of r²SCAN+rVV10's value. RPBE, without dispersion, has the same sign as r²SCAN+rVV10."}, {"quantity": "energy for the atom to leave as its plain halide", "definition": "[the starting surface] → [the surface without its Zn atom and 2 F] + ZnF₂", "eV": {"r²SCAN+rVV10": 2.76, "HSE06-D3(BJ)": 2.6, "rev-vdW-DF2": 2.21, "RPBE": 1.41, "ωB97M-V": 2.68}, "agreement": "The 4 methods with dispersion agree on the sign, and span 0.55 eV, or 20% of r²SCAN+rVV10's value. RPBE, without dispersion, has the same sign as r²SCAN+rVV10."}, {"quantity": "energy of the whole removal from this site", "definition": "[the starting surface] + CH₄ → [the surface without its Zn atom and 2 F] + ZnF(CH₃) + HF", "eV": {"r²SCAN+rVV10": 3.38, "HSE06-D3(BJ)": 3.14, "rev-vdW-DF2": 2.76, "RPBE": 1.98, "ωB97M-V": 3.27}, "agreement": "The 4 methods with dispersion agree on the sign, and span 0.62 eV, or 18% of r²SCAN+rVV10's value. RPBE, without dispersion, has the same sign as r²SCAN+rVV10."}, {"quantity": "energy to take up the last ligand from another reagent", "definition": "[the starting surface] + Al(CH₃)₃ → [the surface with 1 CH₃ on its Zn atom and 1 F fewer] + AlF(CH₃)₂", "eV": {"r²SCAN+rVV10": -0.88, "HSE06-D3(BJ)": -0.8, "rev-vdW-DF2": -0.97, "RPBE": -0.94}, "agreement": "The 3 methods with dispersion agree on the sign, and span 0.17 eV, or 19% of r²SCAN+rVV10's value. RPBE, without dispersion, has the same sign as r²SCAN+rVV10."}, {"quantity": "energy of the whole removal from this site by that reagent", "definition": "[the starting surface] + Al(CH₃)₃ → [the surface without its Zn atom and 2 F] + ZnF(CH₃) + AlF(CH₃)₂", "eV": {"r²SCAN+rVV10": 1.21, "HSE06-D3(BJ)": 1.1, "rev-vdW-DF2": 0.66, "RPBE": -0.08, "ωB97M-V": 1.15}, "agreement": "The 4 methods with dispersion agree on the sign, and span 0.55 eV, or 45% of r²SCAN+rVV10's value. RPBE, without dispersion, has the opposite sign to r²SCAN+rVV10."}], "notes": ["With 1 CH₃, 1 of the surface's own O has changed site. That state's energy includes this, on which the methods can differ much.", "With 1 CH₃, the Zn atom has moved 4.5 Å from its site, and is already partly removed.", "Around the vacancy, 1 of the surface's own O has changed site. That state's energy includes this, on which the methods can differ much."], "states": {"about": "All of these are r²SCAN+rVV10's, unless a key names another method. An atom's number is its place in the cell, and a bonded neighbour is any atom within about 1.3 times the sum of the covalent radii. A slab's gap and edges are those of the whole thin slab at its k-points, surface states and underside included, so they aren't the material's own. Where a molecule has no bound empty level, its LUMO is a state of its box. The dipole is the whole cell's, and is positive where its positive end is on top. Numbers differ from state to state. Positions are those of the reacting atom, its ligands and their bonded neighbours, or of the atoms around a vacancy, with the vacuum along +z.", "each": [{"state": "the starting surface", "formula": "Zn₆₄O₄₈F₃₂", "bonded_neighbours_Å": {"Zn131": "F139 1.92, F144 1.94, F122 2.08, F107 2.23, O117 2.01"}, "bonds_that_tie_it_to_the_surface_Å": {"Zn131": [1.92, 1.94, 2.01, 2.08, 2.23]}, "bader_charges_e": {"Zn131": 1.46}, "gap_eV": {"r²SCAN+rVV10": 1.79, "HSE06-D3(BJ)": 3.08}, "band_edges_from_the_vacuum_eV": {"r²SCAN+rVV10": {"highest_filled": -7.93, "lowest_empty": -6.14}, "HSE06-D3(BJ)": {"highest_filled": -8.88, "lowest_empty": -5.8}}, "dipole_e_Å": -0.04, "positions_Å": "F107 -1.09 4.79 15.83; O117 0.61 7.13 16.27; F122 1.87 4.48 16.88; Zn131 0.19 5.58 17.47; F139 -0.90 4.21 18.26; F144 0.99 6.71 18.82"}, {"state": "the surface with 1 CH₃ on its Zn atom and 1 F fewer", "formula": "Zn₆₄CH₃O₄₈F₃₁", "other_starts_relaxed_by_dft_lie_higher_by_eV": [0.18, 0.36, 0.36, 0.49], "bonded_neighbours_Å": {"Zn131": "C144 1.92, F139 1.96, F140 2.23, O127 2.09"}, "bonds_that_tie_it_to_the_surface_Å": {"Zn131": [1.96, 2.09, 2.23]}, "ligands'_bonds_to_metal_atoms_Å": ["CH₃: C144–Zn131 1.92"], "rise_from_its_starting_place_Å": 1.66, "bader_charges_e": {"Zn131": 1.08, "C144": -0.33, "sum over the ligands": -0.3}, "gap_eV": {"r²SCAN+rVV10": 1.19, "HSE06-D3(BJ)": 2.0}, "band_edges_from_the_vacuum_eV": {"r²SCAN+rVV10": {"highest_filled": -7.16, "lowest_empty": -5.97}, "HSE06-D3(BJ)": {"highest_filled": -7.69, "lowest_empty": -5.69}}, "dipole_e_Å": 0.09, "positions_Å": "O127 -4.21 4.34 17.22; Zn131 -3.58 3.78 19.14; F139 -1.81 4.13 18.37; F140 -2.92 1.70 18.65; C144 -4.54 3.98 20.79; H145 -5.05 4.94 20.84; H146 -5.28 3.19 20.87; H147 -3.83 3.90 21.62"}, {"state": "CH₄", "formula": "CH₄", "bonded_neighbours_Å": {"H1": "C2 1.09"}, "bader_charges_e": {"H1": -0.01, "C2": 0.02}}, {"state": "HF", "formula": "HF", "bonded_neighbours_Å": {"H1": "F2 0.92"}, "bader_charges_e": {"H1": 0.72, "F2": -0.72}}, {"state": "the surface without its Zn atom and 2 F", "formula": "Zn₆₃O₄₈F₃₀", "other_starts_relaxed_by_dft_lie_higher_by_eV": [0.12, 0.54, 0.57], "bonded_neighbours_Å": {"F141": "Zn113 2.04, Zn101 2.05, Zn132 2.16", "F122": "Zn110 1.92, Zn115 1.98", "Zn113": "O126 1.84, O97 1.94, F124 1.99, F141 2.04", "Zn112": "O127 1.84, O95 1.94, F124 1.99, F106 2.04", "Zn101": "O99 1.93, O79 1.94, O76 1.96, F141 2.05", "Zn135": "O128 1.86, O120 1.96, F139 1.93, F106 2.23", "Zn91": "O78 1.94, O96 1.94, O76 1.95, F106 2.04", "O117": "Zn90 1.93, Zn109 1.94, Zn132 1.97, Zn130 2.05"}, "gap_eV": {"r²SCAN+rVV10": 1.8, "HSE06-D3(BJ)": 3.09}, "dipole_e_Å": 0.03, "positions_Å": "Zn91 -0.54 4.08 14.19; Zn101 1.22 6.85 14.25; Zn112 -2.98 5.39 16.13; Zn113 -1.09 8.41 16.19; O117 2.30 10.07 16.04; F122 2.46 4.15 17.10; Zn135 -1.55 2.36 17.23; F141 0.70 7.43 16.14"}, {"state": "ZnF(CH₃)", "formula": "ZnCH₃F", "bonded_neighbours_Å": {"Zn1": "F2 1.73, C3 1.89"}, "bader_charges_e": {"Zn1": 1.01, "F2": -0.72, "C3": -0.33}, "homo_lumo_gap_eV": {"r²SCAN+rVV10": 6.92, "HSE06-D3(BJ)": 7.43}, "positions_Å": "Zn1 7.51 8.55 7.48; F2 6.05 8.90 6.62; C3 9.10 8.16 8.41; H4 9.97 8.51 7.85; H5 9.10 8.65 9.39; H6 9.20 7.08 8.57"}, {"state": "ZnF₂", "formula": "ZnF₂", "bonded_neighbours_Å": {"Zn1": "F3 1.71, F2 1.71"}, "bader_charges_e": {"Zn1": 1.36, "F3": -0.68}}, {"state": "Al(CH₃)₃", "formula": "AlC₃H₉", "bonded_neighbours_Å": {"Al1": "C2 1.95, C10 1.95, C6 1.95"}, "bader_charges_e": {"Al1": 2.35, "C10": -0.75}}, {"state": "AlF(CH₃)₂", "formula": "AlC₂H₆F", "bonded_neighbours_Å": {"Al1": "F2 1.66, C3 1.94, C7 1.94"}, "bader_charges_e": {"Al1": 2.41, "F2": -0.89, "C7": -0.77}}]}, "run_times": ["r²SCAN+rVV10 relaxation in our DFT code, with the learned potential PET-MAD choosing the steps, 13 runs (141 to 147 atoms): 41 to 189 s each on 16 vCPUs (AMD EPYC, AMD EPYC 9755, Intel Xeon 6975P-C).", "r²SCAN+rVV10 single point in our DFT code, with a search for lower electronic states, 13 runs (141 to 147 atoms): 67 to 225 s each on 16 vCPUs (AMD EPYC, AMD EPYC 9755, Intel Xeon 6975P-C).", "search for low forms with the learned potential PET-MAD and D3(BJ), 6 runs (141 to 147 atoms): 1,595 to 4,819 s each on 16 vCPUs (AMD EPYC).", "search for low forms with the learned potential PET-MAD and D3(BJ) (144 atoms): 1,918 s on 32 vCPUs (AMD EPYC).", "rev-vdW-DF2 single point in our DFT code, with a search for lower electronic states, 4 runs (141 to 147 atoms): 48 to 89 s each on 16 vCPUs (AMD EPYC, Intel Xeon 6975P-C).", "RPBE single point in our DFT code, with a search for lower electronic states, 4 runs (141 to 147 atoms): 33 to 99 s each on 16 vCPUs (AMD EPYC, AMD EPYC 9R45).", "HSE06-D3(BJ) single point in our DFT code, with a search for lower electronic states (144 atoms): 15 s on one H200.", "ωB97M-V single point in our DFT code, with a search for lower electronic states (144 atoms): 29 s on one H200.", "HSE06-D3(BJ) single point in our DFT code, with a search for lower electronic states (147 atoms): 26 s on one H100.", "search for a molecule's low forms with the learned potential OrbMol-v2, 6 runs (2 to 13 atoms): 10 to 18 s each on 8 vCPUs (AMD EPYC).", "r²SCAN+rVV10 relaxation of a molecule in our DFT code, with the learned potential OrbMol-v2 choosing the steps, 6 runs (2 to 13 atoms): 12 to 28 s each on 16 vCPUs (AMD EPYC).", "r²SCAN+rVV10 single point of a molecule in our DFT code, with a search for lower electronic states, 6 runs (2 to 13 atoms): 30 to 50 s each on 8 vCPUs (AMD EPYC).", "rev-vdW-DF2 single point of a molecule in our DFT code, with a search for lower electronic states, 6 runs (2 to 13 atoms): 16 to 33 s each on 8 vCPUs (AMD EPYC).", "RPBE single point of a molecule in our DFT code, with a search for lower electronic states, 6 runs (2 to 13 atoms): 9 to 19 s each on 8 vCPUs (AMD EPYC).", "HSE06-D3(BJ) single point of a molecule in our DFT code, with a search for lower electronic states, 6 runs (2 to 13 atoms): 19 to 41 s each on 8 vCPUs (AMD EPYC).", "ωB97M-V single point of a molecule in our DFT code, with a search for lower electronic states, 3 runs (2 to 5 atoms): 60 to 72 s each on 8 vCPUs (AMD EPYC).", "HSE06-D3(BJ) single point in our DFT code, with a search for lower electronic states, 2 runs (141 atoms): 345 to 509 s each on 16 vCPUs (AMD EPYC, Intel Xeon).", "ωB97M-V single point in our DFT code, with a search for lower electronic states, 2 runs (141 atoms): 937 to 1,202 s each on 16 vCPUs (AMD EPYC).", "a run of our DFT code that needed more memory, 3 runs (6 to 13 atoms): 31 to 49 s each on 8 vCPUs (AMD EPYC).", "ωB97M-V single point of a molecule in our DFT code, with a search for lower electronic states, 3 runs (6 to 13 atoms): 17 to 19 s each on one H200."]}